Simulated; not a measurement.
{"material": "amorphous SiO₂/largely crystalline HfO₂ with an oxide layer of Bi", "family": "dipole layers between amorphous silica and largely crystalline hafnia", "design": {"dopant": "Bi", "codopant": null, "share": 50}, "added_cations_1e14_per_cm2": {"Bi": 7.26}, "method": "Learned potentials made this structure. NEP89 quenched the two films, and PET-MAD relaxed them, and then, with every mass set to 25 u, melted the middle of the stack at 5000 K, held it at 3200 K for 4.5 ps, cooled it to 1400 K in 9 ps and then to 100 K, and relaxed it. r²SCAN at 500 eV (PAW, Γ point, dipole correction) then relaxed it for up to 12 steps, towards 0.12 eV/Å. Atoms tagged 0 stayed where the potentials put them, and those tagged 2 moved as one body. The undoped stacks' and crystalline oxides' values were calculated beforehand in the DFT code, with the same PAW files. A threshold shift is the vacuum step of a blank, which is the same stack with a layer of HfO₂, less this stack's.", "check_against_measurements": "This method missed its check: for six elements, differences between mean shifts were 0.32 V off, where 0.25 was allowed and predicting no change gives 0.44. That supports a large change's direction, and not its size. The other quantities are unchecked. No measured shift was compared for Bi.", "limits": "There is no silicon channel, gate metal or fixed charge, and the layer was put at the interface by hand. The potentials have no explicit long-range electrostatics. PET-MAD's energies favour large dipoles more than r²SCAN's do, so it probably exaggerates differences between layers. The slab's free faces can set its gap. The melt's height is fixed by an assumed volume for each oxide, which the added thickness mostly repeats.", "note": "This is one small glass. Its step scatters from glass to glass by 0.6 to 1.2 V, depending on the layer, so only the mean of many is a prediction. A state's shares are as the DFT code divides it among the atoms, and another division would give other shares.", "zero_of_the_shifts": "The blank only adds HfO₂ to HfO₂, which should shift nothing, yet its vacuum step lies 0.26 ± 0.05 V from that of the stack with no layer, for an unknown cause. So the zero of these shifts is unsure by about that much, and those from the blank were mostly more negative than the measured ones.", "threshold_shift_of_all_cells_V": {"mean": -0.673, "standard_error": 0.064, "cells": 128, "mean_from_the_stack_with_no_layer": -0.408}, "r2SCAN": {"vacuum_step_hafnia_less_silica_eV": 0.056, "slab_gap_eV": 3.057, "highest_filled_state_shares": {"Si": 0.0, "O": 0.95, "Hf": 0.05, "Bi": 0.0}, "lowest_empty_state_shares": {"Si": 0.03, "O": 0.49, "Hf": 0.02, "Bi": 0.46}, "threshold_shift_V": -1.565, "largest_force_left_eV_per_angstrom": 0.107, "dopants": {"Bi": {"effective_coordination_number": 3.6, "oxygen_bond_angstrom": 2.174, "share_of_its_oxygens_on_Si": 0.6, "share_of_its_oxygens_on_Hf": 0.56}}, "Si_O_Si_bridges": 38, "oxygens_on_one_Si": 20, "O_O_bonds": 0}, "structure_from_the_learned_potentials": {"cell_angstrom": [10.5, 10.5, 30.0], "elements": "Si O O O O O O Si O Si O O Si O Si Si O O O O O O O Si O Si Si Si O Si O O Si O Si O O O Si Si O O O O O O Si Si O O O O O O Si Si O O O O O Si Si O O O O Si O Si O Si O Hf Hf O Hf Hf Hf O O Hf Hf O O Hf Hf O Hf O O O O O O O Hf O Hf Hf O O O Hf O O O O O O Hf O O Hf O O O Hf O O O Hf O O O Hf O Hf O O O O O O O Hf Hf O Hf Hf O O O O O O O O O O O Bi O O Bi Bi O Bi O Bi O Bi Bi Bi", "tags": "00010101010100010110011010101001110000010110100111100011001011001011111012222121222122121121212221111221221122111111122222211221112121211221211111111111111111111111", "positions_angstrom": [[4.192, 7.309, 6.475], [10.113, 2.678, 7.151], [5.676, 0.878, 5.353], [3.545, 4.62, 12.126], [7.445, 2.252, 6.859], [4.83, 2.385, 12.8], [2.158, 2.069, 6.63], [6.189, 1.664, 12.285], [2.629, 6.923, 6.248], [0.599, 4.632, 14.915], [1.363, 6.406, 8.576], [1.973, 7.562, 10.984], [7.486, 5.762, 8.81], [6.693, 7.176, 8.696], [5.198, 10.013, 6.172], [9.548, 1.64, 10.447], [8.448, 8.192, 6.609], [7.606, 5.061, 10.235], [0.282, 5.507, 10.815], [10.499, 6.681, 6.208], [5.989, 3.708, 5.485], [2.746, 2.339, 11.141], [10.121, 7.915, 9.916], [3.377, 1.341, 7.425], [4.427, 6.991, 12.964], [1.363, 6.176, 6.948], [1.744, 8.377, 12.394], [5.959, 2.256, 6.236], [7.19, 2.854, 11.791], [1.162, 3.162, 7.311], [6.44, 9.789, 7.194], [9.967, 5.626, 15.601], [0.785, 6.855, 10.03], [9.954, 3.061, 11.246], [8.837, 1.728, 7.456], [5.156, 6.067, 6.116], [8.263, 9.516, 9.012], [6.666, 4.734, 7.856], [5.213, 7.354, 9.313], [6.941, 9.908, 14.418], [4.788, 8.552, 5.569], [2.466, 2.692, 13.714], [4.745, 6.133, 10.312], [4.737, 2.256, 7.336], [0.236, 8.988, 12.492], [1.644, 3.34, 8.867], [6.424, 5.077, 6.262], [7.358, 4.473, 11.716], [0.57, 1.173, 10.036], [6.833, 5.167, 18.388], [1.978, 4.843, 15.693], [8.926, 6.031, 8.126], [8.643, 1.626, 9.064], [3.774, 10.405, 6.842], [6.064, 3.905, 17.738], [10.19, 4.53, 11.94], [4.245, 7.67, 8.073], [7.83, 5.786, 5.761], [5.354, 8.607, 10.31], [1.404, 4.589, 6.625], [7.533, 0.042, 15.821], [4.654, 5.799, 11.93], [8.938, 6.659, 6.616], [8.978, 0.225, 6.844], [2.262, 1.794, 16.419], [2.813, 1.052, 8.923], [3.016, 9.42, 12.638], [1.884, 2.057, 9.818], [5.528, 3.212, 19.145], [3.388, 3.055, 12.473], [8.948, 0.556, 11.449], [8.029, 9.513, 7.401], [1.528, 1.609, 19.833], [9.481, 1.531, 24.22], [4.233, 9.364, 23.119], [0.734, 7.925, 24.644], [5.982, 1.529, 24.221], [9.844, 6.207, 17.621], [9.481, 6.78, 24.219], [4.266, 9.391, 20.928], [2.483, 8.247, 22.827], [7.73, 9.367, 23.122], [2.482, 6.777, 24.216], [0.653, 10.083, 17.767], [0.728, 5.484, 24.586], [0.732, 4.113, 23.118], [3.15, 5.397, 17.265], [7.727, 5.487, 24.592], [9.541, 0.315, 20.532], [9.142, 6.418, 19.601], [7.733, 2.679, 24.646], [2.968, 9.759, 15.721], [5.982, 2.999, 22.831], [6.176, 8.88, 18.479], [7.733, 7.928, 24.647], [4.231, 7.925, 24.645], [7.73, 4.117, 23.12], [4.202, 4.344, 21.037], [1.856, 8.638, 17.099], [4.667, 8.092, 19.391], [7.577, 4.22, 20.98], [2.482, 2.997, 22.825], [4.23, 2.676, 24.645], [7.818, 8.15, 19.42], [7.727, 0.238, 24.595], [9.47, 0.278, 22.635], [6.281, 7.132, 20.354], [1.216, 6.778, 17.699], [0.734, 2.675, 24.644], [2.477, 0.273, 22.634], [2.577, 10.445, 20.333], [0.604, 4.781, 13.266], [4.193, 6.198, 18.922], [2.589, 3.331, 20.415], [6.831, 0.861, 13.565], [2.345, 3.961, 18.544], [0.025, 3.112, 15.134], [0.732, 9.363, 23.118], [9.48, 8.252, 22.831], [5.977, 0.276, 22.635], [0.728, 0.234, 24.588], [4.232, 4.114, 23.118], [2.478, 5.523, 22.633], [9.858, 4.303, 18.271], [2.816, 8.9, 18.84], [5.982, 6.777, 24.22], [5.976, 5.526, 22.633], [5.893, 5.16, 20.309], [8.744, 10.039, 18.83], [1.856, 7.538, 13.795], [4.232, 0.234, 24.59], [5.466, 9.294, 14.568], [5.983, 8.25, 22.831], [4.776, 4.302, 16.823], [9.469, 5.527, 22.634], [9.298, 9.796, 16.953], [9.425, 4.395, 20.256], [9.481, 3.001, 22.831], [2.482, 1.528, 24.218], [3.782, 8.158, 14.457], [4.231, 5.483, 24.589], [3.813, 1.651, 20.838], [3.451, 7.256, 16.236], [0.783, 4.105, 20.974], [9.378, 2.218, 19.928], [7.992, 9.46, 20.996], [0.086, 8.732, 15.705], [6.97, 2.78, 16.992], [8.055, 8.916, 13.838], [5.82, 0.608, 11.15], [4.164, 0.622, 18.52], [1.194, 1.36, 14.665], [6.086, 5.16, 12.373], [8.652, 7.845, 17.444], [9.858, 7.664, 14.053], [8.138, 2.235, 15.381], [9.621, 1.259, 16.467], [8.595, 8.999, 10.927], [0.725, 9.75, 20.905], [5.655, 1.211, 20.051], [8.698, 4.921, 12.516], [4.042, 10.102, 10.735], [0.566, 2.376, 17.995], [4.191, 0.915, 16.475]]}, "structure_after_r2SCAN": {"cell_angstrom": [10.5, 10.5, 30.0], "elements": "Si O O O O O O Si O Si O O Si O Si Si O O O O O O O Si O Si Si Si O Si O O Si O Si O O O Si Si O O O O O O Si Si O O O O O O Si Si O O O O O Si Si O O O O Si O Si O Si O Hf Hf O Hf Hf Hf O O Hf Hf O O Hf Hf O Hf O O O O O O O Hf O Hf Hf O O O Hf O O O O O O Hf O O Hf O O O Hf O O O Hf O O O Hf O Hf O O O O O O O Hf Hf O Hf Hf O O O O O O O O O O O Bi O O Bi Bi O Bi O Bi O Bi Bi Bi", "tags": "00010101010100010110011010101001110000010110100111100011001011001011111012222121222122121121212221111221221122111111122222211221112121211221211111111111111111111111", "positions_angstrom": [[4.192, 7.309, 6.475], [10.113, 2.678, 7.151], [5.676, 0.878, 5.353], [3.425, 4.574, 12.043], [7.445, 2.252, 6.859], [4.701, 2.406, 12.887], [2.158, 2.069, 6.63], [5.929, 1.625, 12.174], [2.629, 6.923, 6.248], [0.364, 4.565, 14.784], [1.363, 6.406, 8.576], [1.871, 7.437, 11.012], [7.486, 5.762, 8.81], [6.693, 7.176, 8.696], [5.198, 10.013, 6.172], [9.539, 1.582, 10.431], [8.448, 8.192, 6.609], [7.558, 5.039, 10.223], [0.052, 5.497, 10.718], [10.499, 6.681, 6.208], [5.989, 3.708, 5.485], [2.685, 2.262, 11.154], [10.121, 7.968, 9.833], [3.377, 1.341, 7.425], [4.28, 6.929, 12.921], [1.363, 6.176, 6.948], [1.586, 8.279, 12.396], [5.959, 2.256, 6.236], [6.985, 2.773, 11.664], [1.162, 3.162, 7.311], [6.44, 9.789, 7.194], [9.722, 5.565, 15.446], [0.696, 6.822, 9.998], [9.912, 3.003, 11.213], [8.837, 1.728, 7.456], [5.156, 6.067, 6.116], [8.263, 9.516, 9.012], [6.666, 4.734, 7.856], [5.213, 7.354, 9.313], [6.707, 9.824, 14.293], [4.788, 8.552, 5.569], [2.267, 2.676, 13.678], [4.693, 6.126, 10.275], [4.737, 2.256, 7.336], [0.082, 8.886, 12.441], [1.644, 3.34, 8.867], [6.424, 5.077, 6.262], [7.218, 4.385, 11.662], [0.556, 1.132, 9.987], [6.521, 5.077, 18.249], [1.712, 4.731, 15.603], [8.926, 6.031, 8.126], [8.643, 1.626, 9.064], [3.774, 10.405, 6.842], [5.782, 3.794, 17.605], [10.053, 4.491, 11.868], [4.245, 7.67, 8.073], [7.83, 5.786, 5.761], [5.339, 8.604, 10.321], [1.404, 4.589, 6.625], [7.231, 0.018, 15.691], [4.54, 5.752, 11.883], [8.938, 6.659, 6.616], [8.978, 0.225, 6.844], [1.952, 1.697, 16.304], [2.813, 1.052, 8.923], [2.839, 9.336, 12.625], [1.861, 2.042, 9.81], [5.214, 3.099, 18.993], [3.251, 3.031, 12.491], [8.947, 0.492, 11.428], [8.029, 9.513, 7.401], [1.112, 1.528, 19.676], [9.066, 1.471, 24.036], [3.818, 9.304, 22.935], [0.319, 7.865, 24.46], [5.567, 1.469, 24.037], [9.534, 6.151, 17.483], [9.066, 6.72, 24.035], [3.902, 9.344, 20.758], [2.068, 8.188, 22.643], [7.316, 9.307, 22.938], [2.067, 6.717, 24.032], [0.339, 9.962, 17.613], [0.314, 5.425, 24.402], [0.317, 4.054, 22.934], [2.866, 5.281, 17.177], [7.312, 5.427, 24.409], [9.151, 0.265, 20.357], [8.797, 6.378, 19.43], [7.318, 2.619, 24.462], [2.724, 9.655, 15.637], [5.567, 2.94, 22.647], [5.81, 8.795, 18.281], [7.318, 7.868, 24.463], [3.816, 7.866, 24.461], [7.316, 4.057, 22.937], [3.809, 4.249, 20.851], [1.555, 8.525, 16.968], [4.33, 8.02, 19.247], [7.181, 4.157, 20.818], [2.067, 2.937, 22.642], [3.815, 2.616, 24.461], [7.463, 8.092, 19.224], [7.312, 0.178, 24.411], [9.055, 0.218, 22.452], [5.945, 7.067, 20.174], [0.917, 6.664, 17.569], [0.319, 2.616, 24.46], [2.062, 0.213, 22.45], [2.179, 10.355, 20.157], [0.484, 4.815, 13.155], [3.87, 6.095, 18.823], [2.184, 3.238, 20.311], [6.628, 0.693, 13.325], [1.993, 3.853, 18.415], [-0.266, 3.062, 14.88], [0.318, 9.304, 22.934], [9.066, 8.192, 22.647], [5.562, 0.217, 22.451], [0.314, 0.175, 24.404], [3.817, 4.055, 22.934], [2.064, 5.463, 22.45], [9.508, 4.258, 18.101], [2.453, 8.77, 18.726], [5.567, 6.717, 24.036], [5.561, 5.466, 22.449], [5.502, 5.088, 20.144], [8.417, 9.971, 18.627], [1.676, 7.437, 13.784], [3.817, 0.174, 24.406], [5.248, 9.2, 14.469], [5.568, 8.19, 22.648], [4.478, 4.177, 16.695], [9.055, 5.467, 22.45], [9.007, 9.698, 16.774], [9.013, 4.341, 20.087], [9.067, 2.941, 22.647], [2.067, 1.468, 24.034], [3.591, 8.062, 14.439], [3.817, 5.424, 24.405], [3.403, 1.568, 20.697], [3.215, 7.147, 16.186], [0.365, 4.031, 20.793], [8.974, 2.162, 19.737], [7.58, 9.422, 20.793], [-0.185, 8.582, 15.575], [6.739, 2.713, 16.848], [7.85, 8.815, 13.796], [5.375, 0.722, 10.982], [3.767, 0.502, 18.426], [0.926, 1.29, 14.528], [5.973, 5.111, 12.328], [8.318, 7.768, 17.25], [9.612, 7.509, 13.946], [7.867, 2.159, 15.204], [9.444, 1.106, 16.103], [8.576, 8.942, 10.91], [0.317, 9.682, 20.726], [5.274, 1.109, 19.991], [8.557, 4.765, 12.496], [3.793, 9.914, 10.66], [0.238, 2.341, 17.847], [3.882, 0.855, 16.405]]}, "run_times": ["melt and quench of 2 cells with the learned potential PET-MAD, 64 runs (164 atoms): 2,056 to 6,137 s each on 4 vCPUs (AMD EPYC, Intel Xeon).", "r²SCAN relaxation, 128 runs (164 atoms): 102 to 1,683 s each on 16 vCPUs (AMD EPYC, Intel Xeon).", "HSE06 single point, 4 runs (164 atoms): 392 to 1,036 s each on 16 vCPUs (AMD EPYC, Intel Xeon)."]}